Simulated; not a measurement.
{"subject": "A step of wet etching: the Si–Si bond of SiH–Si under the dimer of a nine-atom cage cut from Si(100) and capped with H, attacked in water by HF₂⁻, with 3 further water molecules", "context": "The cluster is a free molecule that stands for one site of silicon, with no lattice to hold it. The etchant is met in buffered and dilute HF. Clusters and etchants are crossed systematically, so this needn't be a workable etch, and one step's rate isn't a film's etch rate.", "cluster_smiles": "[SiH2]1[SiH]2[SiH2][SiH]3[SiH2][SiH]1[SiH:1]([SiH2]2)[SiH2:2]3", "etchant_smiles": "[F-:3].F", "numbered_atoms": "1 is the centre, 2 leaves it, and 3 or an atom like it attacks. Protons on N, O, S and halogens are free to move, so the names are of the starting forms.", "total_charge": -1, "method": {"search": "A learned potential (OrbMol-v2), with a correction for the solvent that we fitted to DFT, searched at random for the complexes, intermediates and saddles, with protons passing directly or by way of the other molecules. It kept only paths on which the named etchant breaks the named bond, though a water may bind the centre too, and which leave the cluster's other bonds whole. So an attack by another of the molecules, on another bond or on a capping group may be faster. Most of that search ran on a quicker network that we taught to copy the potential, which then refined the lowest. All structures are closed shells, so no path by way of radicals, or of the solid's own electrons and holes, was searched.", "structures_and_vibrations": "B3LYP-D4 in PySCF, in a C-PCM continuum of water with SMD's radii (but at least 2 Å for metals), then converged the lowest candidates, followed each saddle downhill to both its ends by relaxations in short steps, and gave the vibrations, by differences of its forces. Its basis is def2-SVP on H to F, and def2-TZVP on heavier atoms without the main groups' f functions, with diffuse functions on N, chalcogens and halogens. Every structure, vibration and energy here is from DFT or beyond. ", "energies": "Final energies are single points by PySCF, in the def2-TZVPD basis with density fitting, in SMD's continuum of water at 25 °C, with SMD18's radii for Br and I and at least 2 Å for each metal. Elements past Kr have def2's scalar-relativistic core potentials, and there is no other relativity, no spin–orbit coupling and no counterpoise correction. The second continuum is C-PCM, with 1.2 times the van der Waals radii (1.32 Å for H, and at least 2.4 Å for metals) and no surface tensions. The values in a vacuum are on the same structures. There most ions with two or more negative charges don't bind their last electrons, which only the basis holds in. CCSD(T) is a composite estimate of its basis limit in a vacuum, with ωB97M-V's solvation energy added: Hartree–Fock in quadruple zeta, MP2's correlation extrapolated from triple and quadruple zeta (both by PySCF), and Psi4's DLPNO-CCSD(T) less its local MP2 in triple zeta, with its normal cut-offs, but for a tight one on pairs and looser ones on triples. The bases are jun-cc-pV(n+d)Z for H, B to F and Al to Cl, cc-pwCVnZ for the d block, and aug-cc-pwCVnZ less its highest diffuse shell for the heavier p block, with core potentials from Cu on. The d block's outer cores and the heavier p block's d shells are correlated, and other cores are frozen. On 14 small reactions of ours, the local approximation was 0.014 eV (0.6% of their mean size) from canonical CCSD(T) on average, and at most 0.04 eV (3%), and bound every complex a little too weakly.", "charges_and_bond_orders": "Charges, Wiberg's bond orders (both in intrinsic atomic orbitals) and frontier levels are ωB97M-V's in SMD. Atoms are numbered by their lines in that point's own structure, and angles are in degrees.", "free_energies": "A free energy adds to each method's energy the zero-point and thermal terms of a rigid rotor and harmonic oscillator, with Grimme's free-rotor entropy for soft modes, at 1 mol/L. Each state is the lowest arrangement that was found for it, with no symmetry number or entropy of conformers, so values are for one bond. Changes of conformer and of hydrogen bonds, the moves of protons away from an intermediate's centre or within the reactants' and products' complexes, and a metal's uptake of water are all taken to be fast.", "barriers_and_rates": "The barrier is the largest rise in free energy along the path, from the separate reactants, their complex, or any intermediate that is reached before that rise's top. B3LYP-D4, with estimated thermal terms, judges which minima off the path are so reached. But where such a minimum seemed deep enough to raise the barrier, and its way in lay within about 30 kJ/mol of that top, ωB97M-V at 25 °C settles it for all methods. Every method's barrier is along the path that is lowest by ωB97M-V, which needn't be its own lowest. Rates are Eyring's, with no tunnelling or recrossing. The continuum is that of pure water at 25 °C at every temperature, which is a rough stand-in for a hot or concentrated bath, and its own entropy is counted in the energy. Bringing molecules together costs a gas's entropy here, so a barrier from the separate reactants probably grows too fast with temperature, by roughly 15 kJ/mol in 100 K, and these rates give no reliable activation energy."}, "known_errors": "These calculations missed their check against measurements, in every method. On 31 measured rates of molecules in water, ωB97M-V's barriers are 13 kJ/mol (17%) off on average, which is over a hundredfold in rate. It orders 49 of 53 clearly different pairs of molecules' rates rightly, but its differences are about as far off as the measured ones are large. Against 19 etch rates of Si, Ge and their compounds, each taken as one site's barrier, it's 27 kJ/mol (30%) off, and orders only 16 of 21 clear pairs rightly, so it doesn't predict selectivities. Its 22 activation energies are 30 kJ/mol (51%) too low on average. No molecule tested an oxidation, fluoride's attack on Si, or any bond of Si or Ge but Si–O, and nothing tested HfO₂, ZrO₂, a low-k film or any III–V compound but AlN. For Si–Si and Si–H bonds, ωB97M-V's barriers are 4 kJ/mol (5%) off on average against five etch rates of silicon, in baths with no oxidant. In our own tests, three new searches in place of the one, with an earlier and less thorough way of following them up, moved 102 barriers by 4 kJ/mol (6%) on average, 13 of them by over 10, and by at most 26. Converging and vibrating the structures again in a triple-zeta basis on every atom moved 21 smaller cases' barriers by 1.2 kJ/mol (1.4%) on average, and by at most 4. The forces leave out the grid's response. Adding it, on a finer grid, moved 34 structures' free energies by 0.3 kJ/mol on average (0.4% of a typical barrier), and by at most 3.", "separate_reactants": {"about": "The zero of every level is the cluster alone at 1 mol/L, and the etchant together with its waters at 1 mol/L, each in the continuum. The etchant's waters are arranged as in a further search, for forms with fewer hydrogen bonds, whose softer vibrations lower the free energy. ", "cluster": {"centre": "Si8", "centre's_charge": 0.04, "centre's_neighbours": [{"atoms": "Si8–Si7", "group": "SiH₂(Si), which leaves", "length_ang": 2.353, "bond_order": 0.99, "charge": 0.24}, {"atoms": "Si8–Si4", "group": "SiH(Si)(Si)", "length_ang": 2.376, "bond_order": 0.98, "charge": 0.05, "angle_from_the_leaving_atom": 105}, {"atoms": "Si8–Si9", "group": "SiH₂(Si)", "length_ang": 2.353, "bond_order": 0.99, "charge": 0.24, "angle_from_the_leaving_atom": 105}, {"atoms": "Si8–H21", "group": "H", "length_ang": 1.489, "bond_order": 0.96, "charge": -0.08, "angle_from_the_leaving_atom": 114}], "highest_filled_eV": -8.945, "lowest_empty_eV": 0.28}, "etchant_with_its_waters": {"molecules": "HF₂⁻ + 3 H₂O", "highest_filled_eV": -11.33, "imaginary_modes_counted_as_real_per_cm": ["52i"]}}, "mechanism": "associative: the centre takes a new group, and the bond breaks afterwards", "lowest_path_found": [{"point": "the reactants' complex", "molecules": "Si₉H₁₄ + HF₂⁻ + 3 H₂O", "free_energy_at_25_C_kJ_per_mol": {"ωB97M-V": 39.0, "PBE0-D3(BJ)": 36.4, "r²SCAN-D4": 35.1, "LC-ωPBE-D3(BJ)": 38.9, "ωB97M-V in C-PCM": 40.3}, "energy_without_thermal_terms_by_ωB97M-V_kJ_per_mol": -25.4, "centre": "Si7", "centre's_charge": 0.04, "centre's_neighbours": [{"atoms": "Si7–Si9", "group": "SiH₂(Si), which leaves", "length_ang": 2.352, "bond_order": 0.99, "charge": 0.23}, {"atoms": "Si7–Si6", "group": "SiH(Si)(Si)", "length_ang": 2.376, "bond_order": 0.97, "charge": 0.05, "angle_from_the_leaving_atom": 105}, {"atoms": "Si7–Si8", "group": "SiH₂(Si)", "length_ang": 2.351, "bond_order": 0.99, "charge": 0.24, "angle_from_the_leaving_atom": 104}, {"atoms": "Si7–H24", "group": "H", "length_ang": 1.485, "bond_order": 0.96, "charge": -0.07, "angle_from_the_leaving_atom": 114}]}, {"point": "saddle 1", "what": "Between the two ends of its descents, Si7–F10 forms, H30 moves from F10 to O13 and H34 moves from O13 to F11.", "unstable_mode_per_cm": "41i", "that_mode_mostly_changes": ["F10–H30"], "free_energy_at_25_C_kJ_per_mol": {"ωB97M-V": 78.0, "PBE0-D3(BJ)": 80.7, "r²SCAN-D4": 74.4, "LC-ωPBE-D3(BJ)": 92.3, "ωB97M-V in C-PCM": 76.8}, "energy_without_thermal_terms_by_ωB97M-V_kJ_per_mol": 5.9, "centre": "Si7", "centre's_charge": 0.45, "centre's_neighbours": [{"atoms": "Si7–Si9", "group": "SiH₂(Si), which leaves", "length_ang": 2.504, "bond_order": 0.76, "charge": 0.03}, {"atoms": "Si7–Si6", "group": "SiH(Si)(Si)", "length_ang": 2.379, "bond_order": 0.93, "charge": 0.02, "angle_from_the_leaving_atom": 94}, {"atoms": "Si7–Si8", "group": "SiH₂(Si)", "length_ang": 2.358, "bond_order": 0.94, "charge": 0.17, "angle_from_the_leaving_atom": 90}, {"atoms": "Si7–F10", "group": "F", "length_ang": 1.814, "bond_order": 0.32, "charge": -0.71, "hydrogen_bonds_accepted": 0, "angle_from_the_leaving_atom": 176}, {"atoms": "Si7–H24", "group": "H", "length_ang": 1.499, "bond_order": 0.88, "charge": -0.16, "angle_from_the_leaving_atom": 88}], "other_changing_bonds": [{"atoms": "F10–H30", "length_ang": 2.673, "bond_order": 0}, {"atoms": "F11–H34", "length_ang": 1.025, "bond_order": 0.54}, {"atoms": "O13–H34", "length_ang": 1.39, "bond_order": 0.28}]}, {"point": "intermediate 1", "what": "an adduct", "molecules": "Si₉H₁₄F⁻ + HF + 3 H₂O", "free_energy_at_25_C_kJ_per_mol": {"ωB97M-V": 69.9, "PBE0-D3(BJ)": 73.4, "r²SCAN-D4": 68.3, "LC-ωPBE-D3(BJ)": 80.5, "ωB97M-V in C-PCM": 64.9}, "energy_without_thermal_terms_by_ωB97M-V_kJ_per_mol": 2.5, "centre": "Si7", "centre's_charge": 0.36, "centre's_neighbours": [{"atoms": "Si7–Si9", "group": "SiH₂(Si), which leaves", "length_ang": 2.471, "bond_order": 0.81, "charge": 0.06}, {"atoms": "Si7–Si6", "group": "SiH(Si)(Si)", "length_ang": 2.374, "bond_order": 0.94, "charge": 0.03, "angle_from_the_leaving_atom": 95}, {"atoms": "Si7–Si8", "group": "SiH₂(Si)", "length_ang": 2.353, "bond_order": 0.96, "charge": 0.19, "angle_from_the_leaving_atom": 93}, {"atoms": "Si7–F10", "group": "F", "length_ang": 1.937, "bond_order": 0.25, "charge": -0.68, "hydrogen_bonds_accepted": 1, "angle_from_the_leaving_atom": 178}, {"atoms": "Si7–H24", "group": "H", "length_ang": 1.491, "bond_order": 0.91, "charge": -0.14, "angle_from_the_leaving_atom": 93}]}, {"point": "saddle 2", "what": "Between the two ends of its descents, Si7–Si9 breaks and H29 moves from F11 to Si9.", "unstable_mode_per_cm": "68i", "that_mode_mostly_changes": ["Si7–Si9"], "free_energy_at_25_C_kJ_per_mol": {"ωB97M-V": 113.0, "PBE0-D3(BJ)": 119.5, "r²SCAN-D4": 113.3, "LC-ωPBE-D3(BJ)": 134.1, "ωB97M-V in C-PCM": 112.6}, "energy_without_thermal_terms_by_ωB97M-V_kJ_per_mol": 47.6, "centre": "Si7", "centre's_charge": 0.6, "centre's_neighbours": [{"atoms": "Si7–Si9", "group": "SiH₂(Si), which leaves", "length_ang": 3.125, "bond_order": 0.3, "charge": -0.23}, {"atoms": "Si7–Si6", "group": "SiH(Si)(Si)", "length_ang": 2.364, "bond_order": 0.96, "charge": 0.02, "angle_from_the_leaving_atom": 88}, {"atoms": "Si7–Si8", "group": "SiH₂(Si)", "length_ang": 2.351, "bond_order": 0.97, "charge": 0.2, "angle_from_the_leaving_atom": 82}, {"atoms": "Si7–F10", "group": "F", "length_ang": 1.723, "bond_order": 0.46, "charge": -0.62, "hydrogen_bonds_accepted": 1, "angle_from_the_leaving_atom": 176}, {"atoms": "Si7–H24", "group": "H", "length_ang": 1.477, "bond_order": 0.92, "charge": -0.13, "angle_from_the_leaving_atom": 79}], "other_changing_bonds": [{"atoms": "F11–H29", "length_ang": 0.984, "bond_order": 0.63}]}, {"point": "the products' complex", "molecules": "Si₉H₁₅F₂⁻ + 3 H₂O", "free_energy_at_25_C_kJ_per_mol": {"ωB97M-V": -48.2, "PBE0-D3(BJ)": -9.4, "r²SCAN-D4": -34.3, "LC-ωPBE-D3(BJ)": -22.9, "ωB97M-V in C-PCM": -48.7}, "energy_without_thermal_terms_by_ωB97M-V_kJ_per_mol": -118.2, "centre": "Si7", "centre's_charge": 0.81, "centre's_neighbours": [{"atoms": "Si7–Si9", "group": "SiH₃(Si), which leaves", "length_ang": 4.675, "bond_order": 0, "charge": 0.42}, {"atoms": "Si7–Si6", "group": "SiH(Si)(Si)", "length_ang": 2.353, "bond_order": 0.94, "charge": 0.02}, {"atoms": "Si7–Si8", "group": "SiH₂(Si)", "length_ang": 2.357, "bond_order": 0.94, "charge": 0.17}, {"atoms": "Si7–F10", "group": "F", "length_ang": 1.825, "bond_order": 0.38, "charge": -0.65, "hydrogen_bonds_accepted": 1}, {"atoms": "Si7–F11", "group": "F", "length_ang": 1.812, "bond_order": 0.39, "charge": -0.63, "hydrogen_bonds_accepted": 1}, {"atoms": "Si7–H24", "group": "H", "length_ang": 1.485, "bond_order": 0.9, "charge": -0.16}]}], "barrier": {"at_25_C_kJ_per_mol": {"ωB97M-V": 113.0, "PBE0-D3(BJ)": 119.5, "r²SCAN-D4": 113.3, "LC-ωPBE-D3(BJ)": 134.1, "ωB97M-V in C-PCM": 112.6}, "range_over_the_methods_kJ_per_mol": 21.5, "that_range_as_percent_of_ωB97M-V's_barrier": 19, "by_ωB97M-V_it_runs": "from the separate reactants to saddle 2", "its_parts_by_ωB97M-V_kJ_per_mol": {"energy_in_a_vacuum": -33.0, "the_continuum": 80.6, "zero_point_energy": 5.8, "thermal_enthalpy": -0.9, "minus_T_times_entropy": 60.5}, "the_same_rise_by_the_structures'_B3LYP-D4_kJ_per_mol": 137.3}, "rates": [{"celsius": 25, "barrier_by_ωB97M-V_kJ_per_mol": 113.0, "log10_of_the_rate_per_second_with_1_mol_per_L_of_etchant": {"ωB97M-V": -7.0, "PBE0-D3(BJ)": -8.1, "r²SCAN-D4": -7.1, "LC-ωPBE-D3(BJ)": -10.7, "ωB97M-V in C-PCM": -6.9}, "log10_of_the_dilute_rate_constant_from_the_separate_reactants_by_ωB97M-V_L_per_mol_s": -7.0}, {"celsius": 80, "barrier_by_ωB97M-V_kJ_per_mol": 124.0, "log10_of_the_rate_per_second_with_1_mol_per_L_of_etchant": {"ωB97M-V": -5.5, "PBE0-D3(BJ)": -6.4, "r²SCAN-D4": -5.5, "LC-ωPBE-D3(BJ)": -8.6, "ωB97M-V in C-PCM": -5.4}}], "another_path": {"mechanism": "associative: the centre takes a new group, and the bond breaks afterwards", "points": ["the reactants' complex", "saddle 1", "intermediate 1", {"point": "held point 1", "what": "No lower saddle was found for this part, in which Si7–Si9 breaks. In its place this is the structure relaxed with Si7–Si9 held apart, from which DFT falls to the bonded side when it's let go.", "force_left_on_that_bond_eV_per_ang": 0.09, "free_energy_at_25_C_kJ_per_mol": {"ωB97M-V": 99.7, "PBE0-D3(BJ)": 109.0, "r²SCAN-D4": 99.7, "LC-ωPBE-D3(BJ)": 127.5, "ωB97M-V in C-PCM": 96.0}, "energy_without_thermal_terms_by_ωB97M-V_kJ_per_mol": 31.3, "centre": "Si7", "centre's_charge": 0.71, "centre's_neighbours": [{"atoms": "Si7–Si9", "group": "SiH₂(Si), which leaves", "length_ang": 3.817, "bond_order": 0.08, "charge": -0.33}, {"atoms": "Si7–Si6", "group": "SiH(Si)(Si)", "length_ang": 2.357, "bond_order": 0.96, "charge": 0.0, "angle_from_the_leaving_atom": 91}, {"atoms": "Si7–Si8", "group": "SiH₂(Si)", "length_ang": 2.363, "bond_order": 0.97, "charge": 0.18, "angle_from_the_leaving_atom": 74}, {"atoms": "Si7–F10", "group": "F", "length_ang": 1.674, "bond_order": 0.56, "charge": -0.59, "hydrogen_bonds_accepted": 1, "angle_from_the_leaving_atom": 163}, {"atoms": "Si7–H24", "group": "H", "length_ang": 1.475, "bond_order": 0.92, "charge": -0.13, "angle_from_the_leaving_atom": 65}]}, {"point": "intermediate 2", "what": "an intermediate with the bond broken and a new group on the centre", "molecules": "Si₉H₁₄F⁻ + HF + 3 H₂O", "free_energy_at_25_C_kJ_per_mol": {"ωB97M-V": 96.5, "PBE0-D3(BJ)": 101.1, "r²SCAN-D4": 95.9, "LC-ωPBE-D3(BJ)": 122.7, "ωB97M-V in C-PCM": 95.9}, "energy_without_thermal_terms_by_ωB97M-V_kJ_per_mol": 31.6, "centre": "Si7", "centre's_charge": 0.72, "centre's_neighbours": [{"atoms": "Si7–Si9", "group": "SiH₂(Si), which leaves", "length_ang": 3.775, "bond_order": 0.05, "charge": -0.26}, {"atoms": "Si7–Si6", "group": "SiH(Si)(Si)", "length_ang": 2.363, "bond_order": 0.96, "charge": -0.01, "angle_from_the_leaving_atom": 86}, {"atoms": "Si7–Si8", "group": "SiH₂(Si)", "length_ang": 2.359, "bond_order": 0.96, "charge": 0.21, "angle_from_the_leaving_atom": 79}, {"atoms": "Si7–F10", "group": "F", "length_ang": 1.671, "bond_order": 0.55, "charge": -0.61, "hydrogen_bonds_accepted": 0, "angle_from_the_leaving_atom": 171}, {"atoms": "Si7–H24", "group": "H", "length_ang": 1.482, "bond_order": 0.91, "charge": -0.14, "angle_from_the_leaving_atom": 69}]}, {"point": "saddle 3", "what": "Between the two ends of its descents, H29 moves from F11 to O13 and H33 moves from O13 to Si9.", "unstable_mode_per_cm": "947i", "that_mode_mostly_changes": ["O13–H33", "Si9–H33"], "free_energy_at_25_C_kJ_per_mol": {"ωB97M-V": 116.2, "PBE0-D3(BJ)": 117.6, "r²SCAN-D4": 103.1, "LC-ωPBE-D3(BJ)": 133.9, "ωB97M-V in C-PCM": 115.1}, "energy_without_thermal_terms_by_ωB97M-V_kJ_per_mol": 55.0, "centre": "Si7", "centre's_charge": 0.74, "centre's_neighbours": [{"atoms": "Si7–Si9", "group": "SiH₂(Si), which leaves", "length_ang": 3.96, "bond_order": 0, "charge": -0.13}, {"atoms": "Si7–Si6", "group": "SiH(Si)(Si)", "length_ang": 2.357, "bond_order": 0.96, "charge": -0.01, "angle_from_the_leaving_atom": 97}, {"atoms": "Si7–Si8", "group": "SiH₂(Si)", "length_ang": 2.361, "bond_order": 0.96, "charge": 0.2, "angle_from_the_leaving_atom": 84}, {"atoms": "Si7–F10", "group": "F", "length_ang": 1.655, "bond_order": 0.6, "charge": -0.58, "hydrogen_bonds_accepted": 0, "angle_from_the_leaving_atom": 143}, {"atoms": "Si7–H24", "group": "H", "length_ang": 1.479, "bond_order": 0.91, "charge": -0.14, "angle_from_the_leaving_atom": 40}], "other_changing_bonds": [{"atoms": "Si9–H33", "length_ang": 1.904, "bond_order": 0.48}, {"atoms": "F11–H29", "length_ang": 1.353, "bond_order": 0.25}, {"atoms": "O13–H29", "length_ang": 1.067, "bond_order": 0.59}, {"atoms": "O13–H33", "length_ang": 1.189, "bond_order": 0.45}]}, "the products' complex"], "barrier_at_25_C_kJ_per_mol": {"ωB97M-V": 116.2, "PBE0-D3(BJ)": 117.6, "r²SCAN-D4": 103.1, "LC-ωPBE-D3(BJ)": 133.9, "ωB97M-V in C-PCM": 115.1}}, "net_reaction": {"about": "That bond's reaction with the neutral reagent, between separate molecules in the continuum with no explicit water, each at 1 mol/L but for water, which is pure. Against eight measured equilibria, ωB97M-V's net reactions are 28 kJ/mol (109%) too favourable for the four in which HF replaces a borate's OH, and 6 (47%) off on average for the rest. Against the NBS tables (Wagman et al., J. Phys. Chem. Ref. Data 11, Suppl. 2, 1982), ωB97M-V in SMD hydrates a lone HF 14 kJ/mol (43%) too weakly, and a water 4 kJ/mol (16%) too strongly, which by itself makes the side with HF too high.", "smiles": "F + [SiH2]1[SiH]2[SiH2][SiH]3[SiH2][SiH]1[SiH2][SiH]3[SiH2]2 >> F[SiH]1[SiH2][SiH]2[SiH2][SiH]([SiH3])[SiH2][SiH]1[SiH2]2", "free_energy_at_25_C_kJ_per_mol": {"ωB97M-V": -68.8, "PBE0-D3(BJ)": -48.1, "r²SCAN-D4": -63.9, "LC-ωPBE-D3(BJ)": -55.7, "CCSD(T)": -58.0, "ωB97M-V in C-PCM": -68.0}, "energy_without_thermal_terms_by_ωB97M-V_kJ_per_mol": -97.0}, "other_saddles_or_held_points": {"about": "These are the structures' own B3LYP-D4 energies, with no thermal terms, above the reactants' complex. None is on the paths above.", "list": [{"between": ["the reactants' complex", "intermediate 2"], "is_a_saddle": true, "energy_kJ_per_mol": 99.4, "changing_bonds_ang": ["Si–Si 3.44"]}]}, "starts_in_the_search": 25743, "series": ["A bond under the dimer of a nine-atom cage cut from Si(100) and capped with H, in which what changes is the centre's groups", "Si–Si bonds of a centre with H in cages cut from silicon, in which what changes is the site", "SiH–Si under the dimer of a nine-atom cage cut from Si(100) and capped with H with each etchant"], "structures_ang": {"the separate cluster": ["Si 0.179 0.973 -2.211", "Si -1.474 -0.580 -1.582", "Si -2.588 0.202 0.332", "Si -0.836 0.200 1.903", "Si 0.384 2.157 1.434", "Si 1.636 1.467 -0.430", "Si 2.528 -0.532 0.420", "Si 0.584 -1.581 1.232", "Si -0.446 -2.489 -0.679", "H 0.963 0.425 -3.353", "H -0.476 2.228 -2.677", "H -2.379 -0.870 -2.729", "H -3.673 -0.747 0.709", "H -3.185 1.555 0.165", "H -1.294 0.101 3.315", "H 1.299 2.521 2.551", "H -0.507 3.316 1.160", "H 2.668 2.452 -0.860", "H 3.221 -1.360 -0.605", "H 3.495 -0.233 1.513", "H 0.843 -2.577 2.307", "H 0.540 -3.127 -1.593", "H -1.480 -3.500 -0.323"], "the reactants' complex": ["Si 2.092 2.207 2.380", "Si 1.836 -0.084 2.825", "Si 3.319 -1.302 1.463", "Si 3.052 -0.767 -0.813", "Si 3.234 1.556 -1.103", "Si 1.383 2.307 0.139", "Si -0.240 0.584 -0.070", "Si -0.370 -0.380 2.071", "Si 0.797 -1.063 -1.391", "F -3.716 1.142 -2.765", "F -4.532 1.614 -0.684", "O -2.853 -2.418 -0.501", "O -4.110 -0.454 1.053", "O -2.667 -1.269 -2.981", "H 3.487 2.697 2.546", "H 1.207 3.001 3.278", "H 2.037 -0.444 4.257", "H 4.720 -1.013 1.880", "H 3.086 -2.761 1.654", "H 3.999 -1.557 -1.649", "H 3.110 1.897 -2.547", "H 4.514 2.123 -0.596", "H 0.890 3.649 -0.275", "H -1.540 1.057 -0.609", "H -1.302 0.359 2.966", "H -0.795 -1.804 2.016", "H 0.595 -0.817 -2.847", "H 0.283 -2.424 -1.076", "H -4.130 1.388 -1.702", "H -2.708 -2.017 -1.395", "H -1.969 -2.646 -0.179", "H -3.645 -1.136 0.520", "H -4.249 0.294 0.433", "H -3.025 -0.346 -2.915", "H -1.790 -1.174 -3.382"], "saddle 1": ["Si 2.848 1.571 -1.518", "Si 2.735 -0.140 0.084", "Si 2.605 -2.197 -1.046", "Si 0.725 -2.213 -2.450", "Si 0.940 -0.437 -3.969", "Si 0.735 1.421 -2.543", "Si -0.662 1.027 -0.657", "Si 0.666 0.271 1.139", "Si -1.135 -1.344 -1.310", "F -0.445 2.756 -0.155", "F -1.705 2.159 4.018", "O -3.086 -0.849 2.134", "O -3.076 1.833 2.059", "O -1.483 -0.606 4.367", "H 3.987 1.399 -2.466", "H 3.032 2.888 -0.843", "H 3.896 -0.145 1.023", "H 2.503 -3.299 -0.044", "H 3.857 -2.440 -1.820", "H 0.613 -3.538 -3.133", "H 2.222 -0.408 -4.731", "H -0.162 -0.497 -4.974", "H 0.428 2.681 -3.284", "H -2.142 1.259 -0.615", "H 0.180 -0.989 1.770", "H 0.882 1.246 2.251", "H -1.563 -2.286 -0.214", "H -2.254 -1.455 -2.311", "H -2.605 -1.289 1.414", "H -2.635 2.135 1.246", "H -2.479 -0.888 2.914", "H -1.441 0.373 4.348", "H -3.127 0.837 1.978", "H -2.271 2.060 3.170", "H -0.579 -0.895 4.170"], "intermediate 1": ["Si -2.953 1.506 0.692", "Si -1.853 1.433 -1.381", "Si -2.612 -0.468 -2.537", "Si -2.207 -2.401 -1.269", "Si -3.313 -2.179 0.789", "Si -2.103 -0.412 1.758", "Si 0.165 -0.379 1.060", "Si 0.394 1.103 -0.754", "Si -0.016 -2.344 -0.426", "F 0.337 1.133 2.259", "F 4.005 2.848 -1.723", "O 3.690 -1.230 -0.459", "O 2.700 2.262 2.279", "O 4.178 1.386 0.197", "H -2.588 2.752 1.425", "H -4.438 1.494 0.552", "H -2.073 2.655 -2.210", "H -4.065 -0.329 -2.847", "H -1.902 -0.563 -3.846", "H -2.639 -3.610 -2.032", "H -4.768 -1.872 0.690", "H -3.182 -3.445 1.569", "H -2.291 -0.329 3.237", "H 1.302 -0.970 1.824", "H 1.005 2.425 -0.435", "H 1.163 0.531 -1.896", "H 0.152 -3.652 0.295", "H 0.972 -2.427 -1.557", "H 4.053 2.231 -0.918", "H 3.495 -1.751 0.336", "H 2.929 -1.389 -1.042", "H 1.803 1.836 2.306", "H 3.116 2.032 3.124", "H 3.935 0.453 -0.019", "H 3.606 1.670 0.960"], "saddle 2": ["Si 3.054 0.263 0.473", "Si 1.972 -0.971 -1.209", "Si 1.884 0.376 -3.128", "Si 0.713 2.352 -2.663", "Si 1.737 3.470 -0.888", "Si 1.487 1.971 0.893", "Si -0.457 0.632 1.024", "Si -0.178 -1.291 -0.300", "Si -1.373 1.862 -1.699", "F -0.057 -0.044 2.558", "F -3.585 0.144 -0.342", "O -1.789 -2.057 3.471", "O -3.551 -2.144 1.331", "O -0.251 -4.307 3.017", "H 4.371 0.798 0.027", "H 3.287 -0.577 1.682", "H 2.646 -2.270 -1.501", "H 1.193 -0.374 -4.218", "H 3.272 0.644 -3.604", "H 0.712 3.205 -3.893", "H 1.026 4.751 -0.613", "H 3.184 3.791 -1.053", "H 1.715 2.600 2.227", "H -1.764 1.203 1.407", "H -0.129 -2.510 0.563", "H -1.213 -1.525 -1.338", "H -1.910 3.267 -1.532", "H -2.160 1.407 -2.911", "H -2.746 0.594 -0.591", "H -1.170 -1.331 3.268", "H -2.423 -2.054 2.715", "H -3.269 -2.861 0.742", "H -3.552 -1.349 0.765", "H -0.803 -3.504 3.182", "H 0.125 -4.158 2.136"], "the products' complex": ["Si 1.608 -2.896 0.684", "Si 1.704 -1.660 -1.313", "Si -0.194 -2.319 -2.525", "Si -2.214 -1.902 -1.392", "Si -2.130 -2.382 0.909", "Si -0.084 -1.771 1.868", "Si 0.414 0.480 1.397", "Si 1.570 0.603 -0.654", "Si -2.906 0.286 -1.889", "F 2.010 0.306 2.266", "F -1.169 0.739 0.554", "O -1.207 3.399 0.012", "O 3.052 2.804 2.314", "O 1.458 4.293 0.494", "H 1.299 -4.330 0.422", "H 2.904 -2.846 1.418", "H 2.915 -1.969 -2.129", "H -0.246 -1.627 -3.845", "H -0.093 -3.781 -2.806", "H -3.238 -2.808 -1.999", "H -3.271 -1.691 1.576", "H -2.368 -3.847 1.071", "H -0.049 -2.124 3.319", "H 0.090 1.618 2.293", "H 2.960 1.126 -0.517", "H 0.895 1.396 -1.717", "H -3.750 0.225 -3.117", "H -3.737 0.889 -0.816", "H -1.277 2.430 0.158", "H -1.766 1.184 -2.195", "H -1.340 3.512 -0.941", "H 2.937 3.157 3.209", "H 2.735 1.875 2.367", "H 0.561 3.911 0.389", "H 1.929 3.722 1.137"], "held point 1": ["Si 2.238 1.877 2.168", "Si 1.575 2.548 0.014", "Si 3.068 1.554 -1.498", "Si 2.877 -0.785 -1.478", "Si 3.144 -1.504 0.737", "Si 1.627 -0.392 2.143", "Si -0.548 -0.254 1.244", "Si -0.596 1.651 -0.152", "Si 0.708 -1.421 -2.166", "F -1.535 0.140 2.537", "F -3.507 -2.862 0.016", "O -2.664 -1.435 -1.726", "O -4.092 0.673 -0.800", "O -4.220 -0.670 1.609", "H 3.696 2.070 2.397", "H 1.502 2.627 3.224", "H 1.554 4.032 -0.138", "H 2.779 2.074 -2.867", "H 4.441 2.029 -1.151", "H 4.081 -1.290 -2.224", "H 2.885 -2.972 0.834", "H 4.510 -1.280 1.297", "H 1.576 -0.998 3.505", "H -1.137 -1.516 0.759", "H -1.538 2.615 0.495", "H -1.055 1.441 -1.545", "H 0.809 -0.888 -3.591", "H 1.051 -2.875 -2.467", "H -3.109 -2.276 -0.738", "H -3.050 -0.554 -1.483", "H -1.672 -1.338 -1.704", "H -4.164 0.322 0.121", "H -3.813 1.595 -0.708", "H -3.447 -0.418 2.142", "H -3.973 -1.522 1.194"], "intermediate 2": ["Si 1.903 2.928 -0.922", "Si 2.893 2.050 1.022", "Si 3.737 -0.076 0.478", "Si 2.010 -1.520 -0.182", "Si 0.804 -0.494 -1.907", "Si -0.006 1.565 -1.122", "Si -0.796 1.726 1.100", "Si 1.068 2.022 2.514", "Si 0.374 -1.841 1.491", "F -1.535 3.225 1.071", "F -2.404 -3.535 -1.811", "O -3.373 -1.001 -2.383", "O -2.549 -3.119 0.538", "O -4.005 -0.841 0.297", "H 1.540 4.362 -0.740", "H 2.796 2.828 -2.110", "H 3.983 2.926 1.544", "H 4.808 0.133 -0.545", "H 4.417 -0.638 1.683", "H 2.643 -2.757 -0.742", "H -0.337 -1.356 -2.328", "H 1.589 -0.197 -3.142", "H -1.023 2.158 -2.039", "H -1.908 0.857 1.553", "H 0.970 3.376 3.141", "H 1.177 1.028 3.610", "H 1.286 -1.784 2.708", "H 0.070 -0.334 1.455", "H -2.441 -3.379 -0.773", "H -2.969 -1.892 -2.318", "H -2.647 -0.421 -2.659", "H -3.097 -2.287 0.572", "H -1.649 -2.847 0.891", "H -3.535 -0.106 0.721", "H -3.795 -0.761 -0.666"], "saddle 3": ["Si -1.552 -3.431 0.181", "Si 0.425 -3.219 1.440", "Si -0.025 -1.802 3.261", "Si -0.613 0.361 2.560", "Si -2.338 0.169 0.976", "Si -1.722 -1.286 -0.761", "Si 0.503 -0.745 -1.321", "Si 1.861 -2.309 -0.188", "Si 1.266 1.587 1.787", "F 0.734 -0.875 -2.955", "F 2.404 3.072 -2.245", "O -1.298 2.950 -2.001", "O 0.844 3.638 -0.487", "O 0.580 2.060 -3.793", "H -1.411 -4.482 -0.865", "H -2.736 -3.764 1.020", "H 0.938 -4.538 1.909", "H -1.094 -2.472 4.062", "H 1.185 -1.737 4.130", "H -1.243 1.042 3.736", "H -2.650 1.506 0.392", "H -3.597 -0.346 1.589", "H -2.628 -1.192 -1.940", "H 0.830 0.664 -1.016", "H 3.147 -1.764 0.315", "H 2.161 -3.393 -1.169", "H 2.157 0.438 1.376", "H 1.873 1.923 3.133", "H 1.567 3.398 -1.234", "H -1.849 2.233 -1.651", "H -0.722 2.532 -2.691", "H -0.026 3.400 -0.914", "H 0.998 2.883 0.418", "H 1.339 2.404 -3.239", "H 0.692 1.097 -3.814"]}, "run_times": ["search by a learned potential (OrbMol-v2) plus a model of solvation, 3 runs (35 atoms): 803 to 1,057 s each on 32 vCPUs (AMD EPYC, Intel Xeon).", "convergence of saddles, with the descents to their ends, by B3LYP-D4 in C-PCM water, in PySCF, 11 runs (35 atoms): 791 to 2,310 s each on 16 vCPUs (AMD EPYC, Intel Xeon).", "relaxation of the lowest candidates by B3LYP-D4 in C-PCM water, in PySCF, 8 runs (23 to 35 atoms): 46 to 1,295 s each on 16 vCPUs (AMD EPYC, Intel Xeon).", "vibrations by B3LYP-D4 in C-PCM water, in PySCF, 20 runs (23 to 35 atoms): 396 to 2,461 s each on 32 vCPUs (AMD EPYC, Intel Xeon).", "def2-TZVPD single points in PySCF, in four functionals in SMD water, and in ωB97M-V also in C-PCM and a vacuum, 9 runs (35 atoms): 1,150 to 1,826 s each on 8 vCPUs (AMD EPYC).", "search by a learned potential (OrbMol-v2) plus a model of solvation, 3 runs (12 to 25 atoms): 33 to 333 s each on 16 vCPUs (AMD EPYC, Intel Xeon).", "relaxation of the lowest candidates by B3LYP-D4 in C-PCM water, in PySCF, 2 runs (2 to 12 atoms): 12 to 105 s each on 4 vCPUs (AMD EPYC).", "vibrations by B3LYP-D4 in C-PCM water, in PySCF, 2 runs (2 to 12 atoms): 7 to 189 s each on 4 vCPUs (AMD EPYC).", "search by a learned potential (OrbMol-v2) plus a model of solvation (2 atoms): 11 s on 4 vCPUs (AMD EPYC).", "def2-TZVPD single points in PySCF, in four functionals in SMD water, and in ωB97M-V also in C-PCM and a vacuum, 4 runs (2 to 25 atoms): 11 to 645 s each on 4 vCPUs (AMD EPYC, Intel Xeon)."]}